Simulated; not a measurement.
{"formula": "Ca2HfO4", "space_group": "Pbam", "property": "Raman spectrum", "method": {"name": "harmonic modes at Γ, from force constants, Born charges and Raman tensors by perturbation theory in r²SCAN, with Placzek's formula for a powder's areas at 532 nm and 300 K, off resonance", "program": "The DFT code, with our own scripts for the modes, their symmetries and their areas", "known_error": "In our tests on 40 insulators, half of 110 measured Raman lines were met within 1.4%, and nine in ten within 7%; the line of largest area was the one that is measured strongest in 8 of 10 crystals (whose spectra we took from memory), and no efficiency was set against a measured one."}, "notes": ["Strongest means of largest area. Widths aren't calculated, and a narrow line may stand taller.", "Only a few kinds of bond are examined in naming a mode's motion, so it may also stretch others.", "The values leave out spin–orbit coupling.", "The remaining notes are on the crystal's structure and ground state.", "The gap in r²SCAN is typically 20 to 30% too narrow, by our tests."], "caution": "Some of these results are doubtful; see the notes after them.", "values": {"lines_allowed_by_symmetry": 18, "strongest_line_cm-1": 643, "strongest_line_percent_of_area": 17, "strongest_line_efficiency_1e-9_per_cm_per_sr": 26, "total_efficiency_1e-9_per_cm_per_sr": 150, "lines": [{"frequency_cm-1": 146, "symmetry": "Ag", "area_percent_of_strongest": 33, "kinetic_energy_and_motion": "Ca 60%, O 40%"}, {"frequency_cm-1": 147, "symmetry": "B2g", "area_percent_of_strongest": "<1", "kinetic_energy_and_motion": "Ca 85%, O 15%"}, {"frequency_cm-1": 186, "symmetry": "B3g", "area_percent_of_strongest": 37, "kinetic_energy_and_motion": "Ca 100%"}, {"frequency_cm-1": 207, "symmetry": "Ag", "area_percent_of_strongest": 46, "kinetic_energy_and_motion": "Ca 80%, O 20%"}, {"frequency_cm-1": 233, "symmetry": "B1g", "area_percent_of_strongest": "<1", "kinetic_energy_and_motion": "Ca 70%, O 30%"}, {"frequency_cm-1": 282, "symmetry": "B1g", "area_percent_of_strongest": 17, "kinetic_energy_and_motion": "O 70%, Ca 30%"}, {"frequency_cm-1": 284, "symmetry": "Ag", "area_percent_of_strongest": 35, "kinetic_energy_and_motion": "Ca 51%, O 49%"}, {"frequency_cm-1": 339, "symmetry": "B1g", "area_percent_of_strongest": 3, "kinetic_energy_and_motion": "Ca 91%"}, {"frequency_cm-1": 360, "symmetry": "B3g", "area_percent_of_strongest": 93, "kinetic_energy_and_motion": "O 100%"}, {"frequency_cm-1": 382, "symmetry": "B2g", "area_percent_of_strongest": 21, "kinetic_energy_and_motion": "O 85%, Ca 15%"}, {"frequency_cm-1": 387, "symmetry": "Ag", "area_percent_of_strongest": 38, "kinetic_energy_and_motion": "O 91%"}, {"frequency_cm-1": 423, "symmetry": "B2g", "area_percent_of_strongest": 46, "kinetic_energy_and_motion": "O 100%; stretches Hf–O"}, {"frequency_cm-1": 427, "symmetry": "B3g", "area_percent_of_strongest": 2, "kinetic_energy_and_motion": "O 100%; stretches Hf–O"}, {"frequency_cm-1": 487, "symmetry": "B1g", "area_percent_of_strongest": 17, "kinetic_energy_and_motion": "O 98%"}, {"frequency_cm-1": 513, "symmetry": "Ag", "area_percent_of_strongest": 82, "kinetic_energy_and_motion": "O 100%; stretches Hf–O"}, {"frequency_cm-1": 574, "symmetry": "B1g", "area_percent_of_strongest": 8, "kinetic_energy_and_motion": "O 98%; stretches Hf–O"}, {"frequency_cm-1": 643, "symmetry": "Ag", "area_percent_of_strongest": 100, "kinetic_energy_and_motion": "O 100%; stretches Hf–O"}, {"frequency_cm-1": 665, "symmetry": "B1g", "area_percent_of_strongest": "<1", "kinetic_energy_and_motion": "O 95%; stretches Hf–O"}], "optical_modes_by_where_symmetry_allows_them": {"Raman": "6Ag + 6B1g + 3B2g + 3B3g", "infrared": "3B1u + 7B2u + 7B3u", "neither Raman nor infrared": "4Au"}, "mean_electronic_permittivity": 3.74}, "structure": {"cell": {"a": 5.709, "b": 9.847, "c": 3.263}, "sites": [["Ca", "4g", 0.0668, 0.3195, 0], ["Hf", "2b", 0, 0, 0.5], ["O", "4g", 0.2278, 0.0444, 0], ["O", "4h", 0.1378, 0.8065, 0.5]], "relaxed_in": "r²SCAN", "starting_structure": "a calculated one from the Materials Project"}, "ground_state": {"method": "r²SCAN", "program": "dft", "energy_above_hull_meV_per_atom": 3, "magnetic_order": "none"}, "notes_on_the_results": {"notes": ["The line at 360 cm⁻¹ is 93% as strong as the strongest, so a small error could make them change places.", "In the vibration at 643 cm⁻¹, with the largest move of an atom taken as 0.1 Å, the first-order changes of length include +0.06 to +0.10 Å for Hf–O (2.06 to 2.13 Å long, and changing most at 2.06) and −0.10 to −0.01 Å for Ca–O (2.35 to 2.51 Å long, and changing most at 2.35).", "For the three strongest lines, the sites with at least 15% of the kinetic energy are: O1 (52%) and O2 (48%) in the Ag line at 643 cm⁻¹; O2 (94%) in the B3g line at 360 cm⁻¹; O2 (51%) and O1 (49%) in the Ag line at 513 cm⁻¹. An element's sites are numbered in the structure's order.", "A separate calculation of its harmonic spectrum, by frozen waves, found no imaginary mode at its own wavevectors.", "The remaining notes are on the crystal's structure and ground state.", "Learned potentials relaxed some other structures of this formula and put them higher, and DFT didn't calculate them, so one may still be lower."]}, "run_times": {"this_property": ["r²SCAN DFPT Γ-point phonons, permittivity and Born charges with their ground state (14 atoms, 60 k-points, further k-points of its own for the field's response): 1.9 min on 4 vCPUs (Intel Xeon 6975P-C).", "r²SCAN DFPT Raman tensors and χ⁽²⁾ with their ground state (14 atoms, 30 k-points, 84-point k-mesh for the density and further k-points of its own for the field's response): 48 s on 16 vCPUs (AMD EPYC).", "Together these used 20 vCPU-minutes."]}}